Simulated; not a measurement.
{"formula": "CeAl2", "space_group": "Fd-3m", "property": "relaxed structure and ground state", "method": {"name": "PBE0", "program": "dft", "in_general": "The crystal is relaxed with density functional theory in a plane-wave PAW code, using PBE0, a hybrid functional with a quarter of exact exchange, with spin. DFT starts from a learned potential's guess (PET-MAD or PET-OMat) where that lies near the starting structure, and from the starting structure too where the guess goes far. A few collinear magnetic orders are tried wherever a moment survives, and the relaxation keeps the starting symmetry unless such an order lowers it. All this is at 0 K, for perfectly ordered crystals, without zero-point energy, spin–orbit coupling, a Hubbard U or long-range dispersion forces. Here r²SCAN relaxes each crystal first and searches its magnetic orders. PBE0 then relaxes it again on a coarser k-mesh, and its energy is corrected to the usual mesh by the change that r²SCAN shows between the two. In HSE06, where we tested it, that leaves an error of about 2 meV per atom in an insulator, and up to 20 in a metal. Where both functionals give a crystal no moments and a gap of over 0.15 eV, and r²SCAN shows that the coarser mesh displaces its structure, that is corrected in the same way.", "caveats": ["Elemental Ce has several states of the f electrons in PBE0, and we haven't checked that the lowest is found. So a formation energy is less sure than usual."]}, "notes": ["Ce's 4f electrons are in the valence. Functionals often place such levels poorly, and we haven't tested PBE0 on them.", "PBE0 began from r²SCAN's result, and ran on a coarser k-mesh. Its energy is corrected to the usual mesh by the change that r²SCAN shows between the two, which in a metal leaves it uncertain by 5 to 20 meV per atom.", "Elemental Ce has several states of the f electrons in PBE0, and we haven't checked that the lowest is found. So a formation energy is less sure than usual."], "values": {"volume_Å3_per_atom": 21.89, "density_g_per_cm3": 4.91, "formation_energy_eV_per_atom": -0.634, "band_gap_eV": 0.0, "magnetic_order": "ferromagnetic", "net_spin_moment_μB_per_formula_unit": 1.36, "largest_atomic_spin_moment_μB": 1.13}, "structure": {"origin_choice": 2, "cell": {"a": 8.07}, "sites": [["Ce", "8a", 0.125, 0.125, 0.125], ["Al", "16d", 0.5, 0.5, 0.5]], "relaxed_in": "PBE0", "starting_structure": "a measured one from the Crystallography Open Database", "before_relaxation": {"space_group": "Fd-3m", "origin_choice": 2, "cell": {"a": 8.05}, "sites": [["Ce", "8a", 0.125, 0.125, 0.125], ["Al", "16d", 0.5, 0.5, 0.5]]}}, "measured": ["Measured at an unlisted temperature: a = 8.050 Å (Lees and Coles, Journal of Magnetism and Magnetic Materials 116, 386, 1992; COD 1540243). The relaxed volume is 0.8% larger."], "notes_on_the_results": {"notes": ["Relaxed CeAl₂: space group Fd-3m, 6 atoms in the primitive cell, 21.89 Å³ per atom, 4.91 g/cm³", "Neighbours: Ce has 12 Al at 3.35 Å and 4 Ce at 3.49 Å. Al has 6 Al at 2.85 Å and 6 Ce at 3.35 Å [icosahedron].", "Formation energy: −0.634 eV per atom, from double hcp Ce (space group P6_3/mmc, ferromagnetic in the lowest state that our search found in PBE0; PBE0 puts this form 16 meV per atom lower than fcc Ce) and fcc Al (space group Fm-3m).", "Magnetism: undecided, since an order that lay near or below parallel spins in rougher runs has no final run on this structure. The results here are for the lowest that has one, which is ferromagnetic, with a net moment of 1.36 μB per formula unit (μ₀M = 0.241 T). That doubt is from r²SCAN's search. The moments within atomic spheres, whose radii are about 0.4 of each atom's shortest bond and so grow with it, are Ce 1.13 μB. r²SCAN searched the magnetic orders from eight collinear starts, and its best with opposed spins was then relaxed in PBE0 too. In PBE0 that lies 4.0 meV per Ce above parallel spins, give or take 150 on these k-meshes, which is too little to rank them.", "The d or f electrons can settle in several states. Started with a U on them, they end 14 meV per atom lower than from the usual start, before PBE0 moves any atom, and that state is given. The U itself isn't in the result. In a metal so small a difference may come from the coarse k-mesh, so the other state may be the lower.", "r²SCAN had relaxed the crystal to 21.26 Å³ per atom.", "Band gap (PBE0): none, so it is a metal."]}, "run_times": {"this_calculation": ["r²SCAN single point, 7 runs (6 atoms): from 9 s (7×7×7 k-mesh, light settings) to 46 s (7×7×7 k-mesh, spin-polarised, light settings) on 4 vCPUs (Intel Xeon), summing to 3.1 min.", "r²SCAN single point, 13 runs (spin-polarised): from 23 s (12 atoms, 256 k-points, light settings) to 7.1 min (24 atoms, 180 k-points) on 16 vCPUs, summing to 33 min.", "r²SCAN relaxation (6 atoms, 7×7×7 k-mesh, spin-polarised, 5 steps): 76 s on 4 vCPUs (Intel Xeon).", "r²SCAN relaxation, 5 runs (spin-polarised): from 2.6 min (12 atoms, 196 k-points, 5 steps) to 11 min (24 atoms, 80 k-points, 5 steps) on 16 vCPUs, summing to 25 min.", "r²SCAN relaxation, with its SCF unconverged (24 atoms, 80 k-points, spin-polarised): 3.5 min on 16 vCPUs (Intel Xeon).", "PBE0 single point, 4 runs (24 atoms, 32 k-points, spin-polarised): 5.4 to 41 min each on 32 vCPUs (AMD EPYC), summing to 67 min.", "PBEsol+U single point, 3 runs (24 atoms, 8 k-points, spin-polarised): 17 to 36 s each on 4 vCPUs (AMD EPYC), summing to 78 s.", "PBEsol+U single point (24 atoms, 8 k-points, spin-polarised): 4.5 min on 16 vCPUs (AMD EPYC).", "PBEsol+U search for the lowest filling of the orbitals, 2 runs (24 atoms, 8 k-points, spin-polarised, light settings): 2.2 to 3.5 min each on 4 vCPUs (AMD EPYC).", "PBEsol+U single point, with its SCF unconverged, 2 runs (24 atoms, 8 k-points, spin-polarised): 2.3 to 4.2 min each on 4 vCPUs (AMD EPYC).", "PBE0 relaxation, 2 runs (24 atoms, 32 k-points, spin-polarised): 17 min (5 steps) and 23 min (4 steps) on 32 vCPUs (AMD EPYC).", "Together these used 75 vCPU-hours."]}}